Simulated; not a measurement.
{"material": "amorphous Sb₄₇Se₅₃", "family": "infrared chalcogenide glasses", "design": {"base": "Se", "second": "Sb", "second_percent": 47, "third": null, "third_percent": 0, "fourth": null, "fourth_percent": 0}, "nominal_atomic_percent": {"Sb": 47.0, "Se": 53.0}, "method": "A learned potential (a NEP) cooled 6 melts of about 100 atoms (starting temperature 1200 K) at 0.7 K/ps, under 0.3 GPa, and another, PET-MAD, annealed them. r²SCAN+rVV10 then relaxed each glass's atoms and volume at 0 K. The melts were cooled under a load, which was chosen to bring six trial glasses near their measured densities. So fast a quench leaves more disorder than a real glass has, and the composition may really crystallise or unmix. VASP then calculated the cells in r²SCAN+rVV10 at one k-point, without spin. A cell counts as relaxed if no force is over 0.15 eV/Å. A learned potential proposes how the ions follow a strain or a field, and directions in which it slides are pinned. That can leave one cell's modulus a fifth too high. The moduli are Voigt's averages, an upper bound. Neighbours are counted within 0.4 Å of the sum of their covalent radii but not across four-membered rings, and their means are over the atoms. The mean bond length averages each kind of bond's median. The formation energy is from the elements' crystals and molecules, whose runs had their own cutoff and k-meshes, with no correction. The electrons' responses are plain r²SCAN's. The spectrum is of independent electrons on a finer mesh, with the empty bands raised by HSE06's shift. Tauc's line is fitted where α is 100,000 to 400,000 per cm. The index is at 1550 nm, from that spectrum alone. The index leaves out the defects' absorption, below the Tauc gap or under 0.25 eV in r²SCAN. A nearly gapless cell's index can be a fifth from the others'.", "check_against_measurements": {"summary": "Against measurements on chalcogenide films and glasses, this method's mean error, and its root-mean-square error in a change, were: density 3% low and 4% (32 cases, and 1 with no value); Young's modulus 14% low and 20% (32 cases); index 7% high and 11% (18 cases); dielectric constant κ 4% high and 24% (8 cases, and 2 with no value); Tauc gap 22% low and 29% (27 cases). Over amorphous materials of all sorts, they were 1% high and 2% for 50 bond lengths, and 1% high and 13% for 53 coordination numbers. Between like materials the Tauc gap did no better than predicting no change. There were too few cases to judge dielectric constant κ. No formation energy or thermal conductivity was compared.", "properties": {"density": {"bar": "met", "least_change_taken_as_resolved": "10%"}, "Young's modulus": {"bar": "missed, with an error in a change of 20%, against a bar of 13% and 44% for predicting no change", "least_change_taken_as_resolved": "22%"}, "refractive index": {"bar": "missed, with an error in a change of 11%, against a bar of 3.5% and 22% for predicting no change", "least_change_taken_as_resolved": "13%"}, "mean bond length": {"bar": "missed, with an error in a change of 2.7% among films, against a bar of 2% and 22% for predicting no change", "least_change_taken_as_resolved": "4%"}, "mean coordination number": {"bar": "missed, with an error in a change of 13% (15% among films), against a bar of 10% and 69% for predicting no change", "least_change_taken_as_resolved": "17%"}}, "failed": {"Tauc gap, between like materials": "an error in a change of 29%, against a bar of 9% and 24% for predicting no change"}}, "remarks": ["Tauc's line is fitted to the cells' mean r²SCAN spectrum of independent electrons, raised by that much, where α is 100,000 to 400,000 cm⁻¹."], "caution": "Some of these results are doubtful; see the notes after them.", "density_g_per_cm3": {"mean": 5.342, "standard_error": 0.019, "cells": 5}, "youngs_modulus_gpa": {"mean": 22.165, "standard_error": 0.546, "cells": 5}, "refractive_index": {"mean": 3.583, "standard_error": 0.01, "cells": 3}, "static_dielectric_constant": {"mean": 27.141, "standard_error": 0.516, "cells": 3}, "tauc_gap_ev": {"mean": 1.173, "standard_error": 0.007, "cells": 3}, "mean_coordination": {"mean": 2.586, "standard_error": 0.021, "cells": 5}, "mean_bond_length_angstrom": {"mean": 2.682, "standard_error": 0.003, "cells": 5}, "formation_energy_ev_per_atom": {"mean": -0.148, "standard_error": 0.004, "cells": 5}, "reuss_lower_bound_on_youngs_modulus_gpa": 20.208, "neighbours": {"Sb": {"Sb": {"number": 0.769, "median_distance_angstrom": 2.924}, "Se": {"number": 2.368, "median_distance_angstrom": 2.642}}, "Se": {"Sb": {"number": 2.098, "median_distance_angstrom": 2.642}}}, "spectrum": {"note": "Near and below the gap it includes the defect states that so fast a quench leaves.", "photon_energy_ev": [0.2, 0.7, 1.2, 1.7, 2.2, 2.7, 3.2, 3.7, 4.2], "epsilon_2": [0.0, 0.0, 1.032, 4.418, 9.722, 14.009, 15.697, 15.664, 14.008]}, "notes_on_the_results": {"remarks": ["1 of the 6 melts ended with crystallites or stacked layers, and is left out.", "HSE06's highest filled and lowest empty levels at Γ, which may be a defect's, lie 1.23, 1.11, 1.28 eV apart in the cells. It puts the six levels on each side of the gap 0.35 eV further apart, on average, than r²SCAN does.", "The cells' own indices are 3.601, 3.565, 3.583, and those cells' mean density is 5.351 g/cm³."]}, "run_times": ["melt and quench on a learned NEP in LAMMPS, and an anneal on PET-MAD-S 1.6, 6 runs (98 to 102 atoms): 684 to 1,427 s each on 4 vCPUs (AMD EPYC, Intel Xeon).", "r²SCAN+rVV10 relaxation in VASP, 5 runs (98 to 102 atoms): 495 to 1,162 s each on 16 vCPUs (AMD EPYC, Intel Xeon).", "r²SCAN response to a field in VASP, 3 runs (98 to 102 atoms): 1,680 to 2,745 s each on 16 vCPUs (AMD EPYC).", "r²SCAN+rVV10 force constants in VASP, 3 runs (98 to 102 atoms): 375 to 525 s each on 16 vCPUs (AMD EPYC, Intel Xeon).", "r²SCAN+rVV10 elastic constants in VASP, 5 runs (98 to 102 atoms): 613 to 961 s each on 16 vCPUs (AMD EPYC, Intel Xeon).", "HSE06 levels in VASP, 3 runs (98 to 102 atoms): 153 to 184 s each on 16 vCPUs (AMD EPYC, Intel Xeon).", "r²SCAN optical spectrum in VASP, 3 runs (98 to 102 atoms): 559 to 777 s each on 16 vCPUs (AMD EPYC)."]}